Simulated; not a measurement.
{"material": "amorphous SiO₂/largely crystalline HfO₂ with an oxide layer of 75% B and 25% P", "family": "dipole layers between amorphous silica and largely crystalline hafnia", "design": {"dopant": "P", "codopant": "B", "share": 75}, "added_cations_1e14_per_cm2": {"B": 5.44, "P": 1.81}, "method": "Learned potentials made this structure. NEP89 quenched the two films, and PET-MAD relaxed them, and then, with every mass set to 25 u, melted the middle of the stack at 5000 K, held it at 3200 K for 4.5 ps, cooled it to 1400 K in 9 ps and then to 100 K, and relaxed it. r²SCAN at 500 eV (PAW, Γ point, dipole correction) then relaxed it for up to 12 steps, towards 0.12 eV/Å. Atoms tagged 0 stayed where the potentials put them, and those tagged 2 moved as one body. The undoped stacks' and crystalline oxides' values were calculated beforehand in the DFT code, with the same PAW files. A threshold shift is the vacuum step of a blank, which is the same stack with a layer of HfO₂, less this stack's. In trials with P alone, no chain of bonds joined the silica to the hafnia in 3 of 16 cells. The shift of such a cell is that of two separate faces with the oxide between them, and not of a bonded gate stack.", "check_against_measurements": "This method missed its check: for six elements, differences between mean shifts were 0.32 V off, where 0.25 was allowed and predicting no change gives 0.44. That supports a large change's direction, and not its size. The other quantities are unchecked. No measured shift was compared for B. No measured shift was compared for P.", "limits": "There is no silicon channel, gate metal or fixed charge, and the layer was put at the interface by hand. The potentials have no explicit long-range electrostatics. PET-MAD's energies favour large dipoles more than r²SCAN's do, so it probably exaggerates differences between layers. The slab's free faces can set its gap. The melt's height is fixed by an assumed volume for each oxide, which the added thickness mostly repeats.", "note": "This is one small glass. Its step scatters from glass to glass by 0.6 to 1.2 V, depending on the layer, so only the mean of many is a prediction. A state's shares are as the DFT code divides it among the atoms, and another division would give other shares.", "zero_of_the_shifts": "The blank only adds HfO₂ to HfO₂, which should shift nothing, yet its vacuum step lies 0.26 ± 0.05 V from that of the stack with no layer, for an unknown cause. So the zero of these shifts is unsure by about that much, and those from the blank were mostly more negative than the measured ones.", "threshold_shift_of_all_cells_V": {"mean": -0.31, "standard_error": 0.099, "cells": 124, "mean_from_the_stack_with_no_layer": -0.061}, "r2SCAN": {"vacuum_step_hafnia_less_silica_eV": -1.132, "slab_gap_eV": 4.507, "highest_filled_state_shares": {"Si": 0.0, "O": 0.95, "Hf": 0.04, "P": 0.0, "B": 0.01}, "lowest_empty_state_shares": {"Si": 0.0, "O": 0.4, "Hf": 0.6, "P": 0.0, "B": 0.0}, "threshold_shift_V": -0.484, "largest_force_left_eV_per_angstrom": 0.116, "dopants": {"B": {"effective_coordination_number": 2.95, "oxygen_bond_angstrom": 1.375, "share_of_its_oxygens_on_Si": 0.44, "share_of_its_oxygens_on_Hf": 0.61}, "P": {"effective_coordination_number": 3.98, "oxygen_bond_angstrom": 1.531, "share_of_its_oxygens_on_Si": 0.38, "share_of_its_oxygens_on_Hf": 0.62}}, "Si_O_Si_bridges": 42, "oxygens_on_one_Si": 12, "O_O_bonds": 0}, "structure_from_the_learned_potentials": {"cell_angstrom": [10.5, 10.5, 29.0], "elements": "Si O Si O O O O O O Si O O O O Si Si O Si O Si O O O O Si O Si Si O O Si O O Si Si Si O O O Si O Si O O O Si Si Si Si O O O O O O O O O O O Si Si O O Si O O Si O O O O Hf O O O O O O O O O O O Hf Hf Hf O Hf O O O O O Hf Hf O O Hf O Hf O O O Hf O O O O Hf Hf O O Hf O O O O Hf Hf O O Hf Hf O O Hf O O Hf O O O Hf Hf O O O Hf O Hf O Hf O P O O B B O O B O O O O O B O O B O O B O P", "tags": "1110101011001010111000011000011000001001101011011110011011100010000111001111212221121112122211122121222212112221222121112112111221111221122122221111111111111111111111", "positions_angstrom": [[4.064, 7.834, 14.54], [9.896, 1.128, 10.061], [2.632, 8.664, 11.839], [9.895, 1.526, 6.259], [4.471, 3.053, 10.379], [2.95, 8.216, 5.537], [3.666, 8.472, 13.092], [3.954, 6.67, 8.962], [9.699, 3.574, 11.071], [8.917, 2.149, 10.887], [7.539, 0.433, 5.49], [5.524, 9.154, 5.462], [1.593, 7.425, 11.856], [8.316, 4.594, 7.902], [6.11, 9.923, 10.789], [4.426, 3.384, 8.785], [0.579, 1.447, 13.042], [7.306, 4.123, 9.126], [1.702, 1.934, 10.673], [0.412, 2.685, 6.802], [1.203, 8.597, 7.448], [1.874, 0.763, 8.426], [1.94, 2.366, 6.386], [7.653, 5.188, 10.342], [8.919, 4.962, 11.336], [10.326, 4.081, 6.237], [7.068, 9.426, 5.932], [8.041, 10.284, 8.532], [0.317, 2.795, 8.431], [5.666, 8.515, 10.085], [1.456, 3.94, 14.993], [9.375, 7.399, 7.482], [2.1, 6.208, 7.031], [9.219, 7.242, 5.865], [4.06, 9.236, 6.191], [2.875, 1.327, 7.236], [2.61, 4.823, 14.293], [3.12, 4.274, 8.456], [8.546, 5.795, 5.54], [4.621, 1.817, 11.402], [4.452, 6.282, 14.395], [1.636, 7.568, 6.258], [7.538, 10.24, 10.058], [5.764, 4.244, 8.431], [7.616, 2.707, 9.992], [1.844, 1.151, 12.09], [8.265, 1.59, 6.367], [4.294, 8.232, 9.235], [0.681, 6.917, 10.628], [3.362, 1.633, 12.447], [4.911, 0.491, 10.473], [0.289, 7.352, 5.332], [3.415, 0.221, 6.192], [9.936, 6.174, 11.29], [3.186, 8.73, 10.314], [9.588, 9.929, 8.196], [8.483, 4.859, 12.923], [6.348, 10.049, 12.407], [8.777, 1.431, 12.373], [7.849, 1.303, 7.946], [10.303, 8.498, 8.246], [2.657, 5.803, 8.506], [1.483, 5.961, 9.606], [7.112, 9.356, 7.564], [8.732, 4.411, 6.358], [4.313, 8.902, 7.743], [8.168, 8.371, 5.33], [0.816, 1.594, 9.38], [1.836, 10.042, 12.017], [0.058, 8.153, 9.79], [4.19, 2.051, 7.882], [7.878, 3.098, 5.866], [5.507, 0.2, 16.202], [5.604, 6.696, 18.01], [0.686, 8.325, 16.322], [0.709, 1.0, 20.019], [0.622, 4.408, 23.668], [0.176, 3.303, 18.995], [4.124, 4.408, 23.669], [0.624, 9.657, 23.669], [9.376, 1.998, 21.659], [3.758, 8.918, 19.701], [7.363, 9.572, 16.004], [7.624, 9.656, 23.668], [7.569, 9.903, 18.319], [4.316, 5.234, 18.183], [5.467, 7.904, 19.524], [4.125, 9.656, 23.669], [2.196, 7.776, 19.682], [5.875, 9.974, 21.849], [5.872, 2.001, 21.659], [9.375, 9.973, 21.848], [8.936, 8.558, 17.661], [7.516, 8.475, 19.76], [8.372, 5.929, 16.478], [2.373, 8.506, 23.24], [4.121, 7.216, 23.606], [7.841, 3.288, 19.625], [9.375, 3.257, 23.241], [9.763, 6.18, 17.89], [4.124, 5.841, 22.139], [7.626, 4.407, 23.669], [7.626, 7.215, 23.609], [4.126, 1.967, 23.616], [9.378, 7.472, 19.463], [2.374, 4.726, 21.85], [7.561, 4.747, 17.806], [2.142, 6.924, 17.707], [9.375, 4.721, 21.846], [5.874, 3.256, 23.242], [9.375, 8.506, 23.24], [7.634, 0.736, 19.966], [0.624, 7.215, 23.613], [4.126, 0.594, 22.143], [2.368, 7.252, 21.655], [3.992, 6.308, 19.977], [0.625, 1.966, 23.615], [4.096, 1.342, 19.918], [0.888, 5.003, 18.294], [9.862, 9.85, 16.204], [2.376, 2.004, 21.661], [2.625, 4.177, 18.969], [9.435, 1.843, 19.456], [2.374, 3.258, 23.244], [2.471, 1.841, 17.597], [5.301, 3.792, 18.956], [2.304, 2.243, 19.554], [5.876, 4.724, 21.851], [5.875, 7.249, 21.657], [5.964, 2.095, 19.483], [7.873, 5.725, 19.956], [0.67, 6.111, 20.026], [5.681, 9.379, 17.969], [7.626, 0.591, 22.142], [0.624, 5.843, 22.139], [6.102, 0.834, 14.45], [0.94, 4.466, 16.39], [7.624, 1.965, 23.611], [0.626, 0.594, 22.142], [9.23, 0.662, 17.748], [7.626, 5.84, 22.14], [9.378, 7.249, 21.657], [5.874, 8.506, 23.239], [2.375, 9.978, 21.852], [2.276, 1.287, 16.203], [1.061, 0.411, 16.182], [5.356, 8.708, 15.156], [9.773, 0.984, 13.284], [7.736, 4.611, 19.143], [9.674, 6.206, 14.754], [5.91, 1.913, 12.375], [1.87, 7.74, 16.538], [2.073, 2.429, 15.166], [0.136, 3.983, 13.968], [0.454, 8.672, 19.612], [3.544, 0.53, 15.822], [7.171, 7.199, 15.575], [6.696, 8.422, 15.576], [6.339, 1.298, 17.636], [3.968, 4.834, 16.242], [3.706, 5.286, 15.007], [8.461, 4.21, 15.313], [9.506, 0.194, 14.357], [6.177, 0.762, 13.114], [2.916, 7.939, 15.665], [9.337, 4.826, 14.22]]}, "structure_after_r2SCAN": {"cell_angstrom": [10.5, 10.5, 29.0], "elements": "Si O Si O O O O O O Si O O O O Si Si O Si O Si O O O O Si O Si Si O O Si O O Si Si Si O O O Si O Si O O O Si Si Si Si O O O O O O O O O O O Si Si O O Si O O Si O O O O Hf O O O O O O O O O O O Hf Hf Hf O Hf O O O O O Hf Hf O O Hf O Hf O O O Hf O O O O Hf Hf O O Hf O O O O Hf Hf O O Hf Hf O O Hf O O Hf O O O Hf Hf O O O Hf O Hf O Hf O P O O B B O O B O O O O O B O O B O O B O P", "tags": "1110101011001010111000011000011000001001101011011110011011100010000111001111212221121112122211122121222212112221222121112112111221111221122122221111111111111111111111", "positions_angstrom": [[3.998, 8.157, 14.361], [9.9, 1.153, 10.056], [2.546, 8.802, 11.705], [9.895, 1.526, 6.259], [4.413, 3.092, 10.367], [2.95, 8.216, 5.537], [3.648, 8.774, 12.9], [3.954, 6.67, 8.962], [9.699, 3.661, 10.949], [8.922, 2.232, 10.808], [7.539, 0.433, 5.49], [5.524, 9.154, 5.462], [1.595, 7.5, 11.826], [8.316, 4.594, 7.902], [6.076, 9.96, 10.79], [4.426, 3.384, 8.785], [0.557, 1.568, 13.012], [7.29, 4.156, 9.102], [1.691, 2.055, 10.645], [0.412, 2.685, 6.802], [1.203, 8.597, 7.448], [1.874, 0.763, 8.426], [1.94, 2.366, 6.386], [7.62, 5.254, 10.282], [8.89, 5.021, 11.261], [10.326, 4.081, 6.237], [7.068, 9.426, 5.932], [8.041, 10.284, 8.532], [0.317, 2.795, 8.431], [5.597, 8.535, 10.14], [1.451, 4.398, 14.786], [9.375, 7.399, 7.482], [2.1, 6.208, 7.031], [9.219, 7.242, 5.865], [4.06, 9.236, 6.191], [2.875, 1.327, 7.236], [2.625, 5.203, 14.026], [3.12, 4.274, 8.456], [8.546, 5.795, 5.54], [4.578, 1.846, 11.354], [4.489, 6.635, 14.212], [1.636, 7.568, 6.258], [7.506, 10.24, 10.048], [5.764, 4.244, 8.431], [7.601, 2.746, 9.946], [1.801, 1.238, 12.043], [8.265, 1.59, 6.367], [4.267, 8.241, 9.227], [0.68, 6.938, 10.623], [3.342, 1.625, 12.416], [4.869, 0.511, 10.44], [0.289, 7.352, 5.332], [3.415, 0.221, 6.192], [9.928, 6.216, 11.295], [3.083, 8.798, 10.179], [9.588, 9.929, 8.196], [8.373, 4.871, 12.815], [6.329, 10.172, 12.403], [8.75, 1.585, 12.306], [7.849, 1.303, 7.946], [10.303, 8.498, 8.246], [2.657, 5.803, 8.506], [1.481, 5.974, 9.608], [7.112, 9.356, 7.564], [8.732, 4.411, 6.358], [4.313, 8.902, 7.743], [8.168, 8.371, 5.33], [0.826, 1.61, 9.374], [1.678, 10.143, 11.84], [0.047, 8.167, 9.787], [4.19, 2.051, 7.882], [7.878, 3.098, 5.866], [5.228, 0.658, 16.082], [5.248, 7.317, 17.76], [0.673, 8.915, 16.206], [0.424, 1.614, 19.788], [0.326, 5.029, 23.441], [-0.119, 3.83, 18.589], [3.828, 5.03, 23.441], [0.327, 10.279, 23.441], [9.079, 2.62, 21.432], [3.455, 9.497, 19.47], [7.09, 10.043, 15.969], [7.327, 10.278, 23.44], [7.331, 10.453, 18.144], [4.024, 5.802, 17.968], [5.174, 8.481, 19.314], [3.829, 10.278, 23.441], [1.933, 8.325, 19.453], [5.578, 10.595, 21.621], [5.576, 2.622, 21.432], [9.079, 10.595, 21.62], [8.784, 9.136, 17.533], [7.254, 9.018, 19.545], [8.161, 6.296, 16.183], [2.077, 9.128, 23.012], [3.824, 7.838, 23.379], [7.553, 3.879, 19.366], [9.078, 3.878, 23.014], [9.494, 6.698, 17.578], [3.828, 6.463, 21.911], [7.33, 5.029, 23.442], [7.33, 7.836, 23.382], [3.829, 2.588, 23.388], [9.116, 7.996, 19.234], [2.077, 5.347, 21.623], [7.193, 5.354, 17.568], [2.012, 7.366, 17.505], [9.079, 5.342, 21.619], [5.578, 3.878, 23.015], [9.079, 9.127, 23.012], [7.334, 1.334, 19.749], [0.328, 7.836, 23.385], [3.829, 1.216, 21.916], [2.072, 7.874, 21.428], [3.711, 6.896, 19.774], [0.329, 2.588, 23.387], [3.817, 1.907, 19.741], [0.633, 5.54, 18.035], [9.772, 10.358, 16.176], [2.08, 2.626, 21.433], [2.336, 4.736, 18.8], [9.14, 2.445, 19.228], [2.078, 3.88, 23.016], [2.551, 2.417, 17.398], [5.019, 4.41, 18.823], [2.042, 2.799, 19.33], [5.579, 5.346, 21.623], [5.579, 7.871, 21.429], [5.665, 2.676, 19.251], [7.581, 6.306, 19.712], [0.36, 6.654, 19.77], [5.399, 9.984, 17.855], [7.329, 1.213, 21.914], [0.327, 6.465, 21.912], [5.956, 1.128, 14.338], [0.947, 5.044, 16.137], [7.328, 2.586, 23.383], [0.329, 1.215, 21.915], [8.945, 1.225, 17.591], [7.33, 6.462, 21.912], [9.081, 7.871, 21.43], [5.578, 9.128, 23.011], [2.079, 10.599, 21.624], [2.148, 1.789, 16.081], [0.804, 1.135, 16.244], [5.167, 9.093, 15.072], [9.731, 1.162, 13.214], [7.414, 5.196, 18.902], [9.475, 6.493, 14.446], [5.915, 2.029, 12.224], [1.778, 8.169, 16.334], [2.036, 2.88, 14.984], [0.117, 4.305, 13.796], [0.193, 9.212, 19.418], [3.239, 0.817, 15.639], [7.119, 7.718, 15.335], [6.525, 8.89, 15.454], [6.031, 1.884, 17.408], [3.889, 5.222, 16.042], [3.697, 5.653, 14.787], [8.484, 4.446, 15.247], [9.4, 0.421, 14.297], [6.141, 0.924, 13.033], [2.747, 8.173, 15.369], [9.266, 5.042, 14.074]]}, "run_times": ["melt and quench of 2 cells with the learned potential PET-MAD, 64 runs (166 atoms): 1,981 to 5,864 s each on 4 vCPUs (AMD EPYC, Intel Xeon).", "r²SCAN relaxation, 127 runs (166 atoms): 99 to 917 s each on 16 vCPUs (AMD EPYC, Intel Xeon).", "HSE06 single point, 4 runs (166 atoms): 399 to 1,049 s each on 16 vCPUs (AMD EPYC, Intel Xeon)."]}